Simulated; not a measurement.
{"formula": "SnTaNbO6", "space_group": "Cm", "property": "relaxed structure and formation energy", "method": {"name": "r²SCAN+rVV10", "program": "dft", "known_error": "On layered crystals in our tests, it missed measured formation enthalpies by 0.08 eV per atom and volumes by 1.9% on average. Its competing phases and elements may have used any of our builds. Put on one zero, their energies agreed within 0.13 meV per atom in nine of ten, but about one magnetic run in fifty ended in another state."}, "notes": ["The values with spin–orbit coupling rest on a further run, with no atom moved. All the others leave it out.", "The hull is built from a list of measured and predicted phases of these elements, in the same method. Most of those were relaxed by a learned potential and then loosely by DFT, which in a few left the potential's cell as it was.", "In our tests the cohesive energies of 22 transition metals missed by 0.4 eV per atom on average, and a compound carries its elements' errors in proportion.", "A label such as O1 counts that element's sites, in the structure's order.", "Our list of phases has no other structure of this formula, so none was compared.", "The gap in r²SCAN+rVV10 is typically 20 to 30% too narrow, by our tests."], "caution": "Some of these results are doubtful; see the notes after them.", "structure": {"cell": {"a": 9.901, "b": 3.835, "c": 7.508, "beta": 113.78}, "sites": [["Sn", "2a", 0, 0, 0], ["Ta", "2a", 0.183, 0, 0.6427], ["Nb", "2a", 0.8262, 0, 0.3961], ["O", "2a", 0.0271, 0, 0.7224], ["O", "2a", 0.3056, 0, 0.4591], ["O", "2a", 0.3475, 0, 0.8774], ["O", "2a", 0.695, 0, 0.1491], ["O", "2a", 0.7056, 0, 0.5903], ["O", "2a", 1.0016, 0, 0.3671]], "relaxed_in": "r²SCAN+rVV10", "before_relaxation": {"source": "a calculated one, made by putting other elements into a structure from the Materials Project or the Crystallography Open Database and relaxing it with the learned potential PET-OMat", "space_group": "Cm", "cell": {"a": 10.189, "b": 3.877, "c": 7.67, "beta": 115.25}, "sites": [["Sn", "2a", 0, 0, 0], ["Ta", "2a", 0.1791, 0, 0.6414], ["Nb", "2a", 0.8221, 0, 0.4002], ["O", "2a", 0.0287, 0, 0.7226], ["O", "2a", 0.2987, 0, 0.4609], ["O", "2a", 0.344, 0, 0.8773], ["O", "2a", 0.6823, 0, 0.1526], ["O", "2a", 0.702, 0, 0.5916], ["O", "2a", 0.9918, 0, 0.3639]]}}, "values": {"formation_energy_eV_per_atom": -2.61, "energy_above_hull_meV_per_atom": 104, "cohesive_energy_eV_per_atom": 6.57, "band_gap_eV": 2.19, "gap_is_direct": false, "least_direct_gap_eV": 2.62, "density_g_per_cm3": 6.22, "volume_Å3_per_atom": 14.49, "magnetic_order": "none", "formation_energy_with_spin_orbit_eV_per_atom": -2.605, "band_gap_with_spin_orbit_eV": 2.18, "least_direct_gap_with_spin_orbit_eV": 2.59, "dimensions_of_bonding": 3, "is_polar": true, "nearest_neighbours_Å": {"Nb–O": 1.79, "Ta–O": 1.86, "Sn–O": 2.21}, "neighbours": {"Sn": "6 O at 2.21 to 2.75 Å [1 more O at 3.28 Å]", "Ta": "6 O at 1.86 to 2.17 Å [TaO₆ octahedron, uneven bonds, angles 75 to 104°]", "Nb": "6 O at 1.79 to 2.46 Å [NbO₆ octahedron, uneven bonds, angles 72 to 109°]", "O1": "1 Ta at 1.87 Å, 1 Sn at 2.21 Å and 1 Nb at 2.46 Å", "O2": "2 Nb at 2.01 Å and 1 Ta at 2.17 Å", "O3": "1 Ta at 1.86 Å and 2 Sn at 2.38 Å", "O4": "1 Nb at 1.79 Å and 2 Sn at 2.63 Å", "O5": "2 Ta at 1.99 Å (149° apart) and 1 Nb at 2.23 Å", "O6": "1 Nb at 1.84 Å, 1 Ta at 2.12 Å (Nb–O–Ta 111°) and 1 Sn at 2.75 Å"}, "shortest_distances_of_other_pairs_Å": {"Ta–Nb": 3.26, "Sn–Ta": 3.73, "Sn–Sn": 3.84, "Ta–Ta": 3.84, "Nb–Nb": 3.84, "Sn–Nb": 3.9}, "lowest_mixture_of_other_formulas": [{"formula": "SnNb2O6", "space_group": "C2/c", "share_of_atoms": 0.5, "formation_energy_eV_per_atom": -2.637, "structure_is_from": "the Materials Project"}, {"formula": "SnTa2O6", "space_group": "C2/c", "share_of_atoms": 0.5, "formation_energy_eV_per_atom": -2.792, "structure_is_from": "the Materials Project"}], "energy_above_that_mixture_meV_per_atom": 104}, "notes_on_the_results": {"notes": ["A learned potential took the relaxation's first steps, and DFT finished it. Its relaxation looked for no distortion of lower symmetry, except any that an order of spins or orbitals brings. A separate calculation of its harmonic phonons, in the same method, gave an imaginary mode. That may mean that the crystal would distort at 0 K. These values are for the structure as given.", "Through its 6 O, Sn shares edges with 2 Sn, and corners with 4 Ta and 4 Nb. Through its 6 O, Ta shares edges with 3 Nb, and corners with 4 Sn and 2 Ta (Ta–O–Ta 149°). Through its 6 O, Nb shares edges with 3 Ta, and corners with 4 Sn and 2 Nb (Nb–O–Nb 146°).", "The strongest bonds, judged by their lengths, form layers, but the longer bonds between those add up to enough for the network to count as three-dimensional. They wouldn't if all were about 0.1 Å longer, so calling it three-dimensional says little about how firmly the layers hold.", "The formation energy is relative to grey Sn, bcc Ta, bcc Nb and O₂ molecules.", "No moments survive from a start with parallel spins.", "The band gap is indirect, from a point near k = (0, 0.38, 0.5) to the zone-boundary point k = (1, 0, −0.5). The least direct gap lies at a point near k = (0, 0.38, 0.5). Here k is in the reciprocal axes of the conventional cell."]}, "run_times": {"relaxation_and_ground_state": ["The learned potential PET-MAD, first guess at the structure, which DFT may not use (9 atoms): 11 s on 4 vCPUs (Intel Xeon).", "r²SCAN+rVV10 single point, 2 runs (9 atoms): 7 s (50 k-points) and 15 s (72 k-points, spin-polarised) on 4 vCPUs (AMD EPYC).", "r²SCAN+rVV10 relaxation (9 atoms, 72 k-points, 10 steps): 22 s on 4 vCPUs (AMD EPYC).", "r²SCAN+rVV10 relaxation (9 atoms, 288 k-points, 2 steps): 8 s on 16 vCPUs (AMD EPYC).", "r²SCAN+rVV10 single point with band energies (9 atoms, 72 k-points, bands at 144 k-points): 8 s on 16 vCPUs (AMD EPYC).", "r²SCAN+rVV10 single point with band energies, 3 runs (9 atoms, 72 k-points): from 8 s (bands at 10 k-points) to 13 s (bands at 44 k-points) on 4 vCPUs (AMD EPYC), summing to 34 s.", "r²SCAN+rVV10+SOC single point with band energies (9 atoms, 50 k-points, bands at 12 k-points): 8 s on 16 vCPUs (AMD EPYC).", "Together these used 12 vCPU-minutes."]}}